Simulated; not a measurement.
{"formula": "KSc2F7", "space_group": "Cmmm", "property": "point defect", "of": {"defect": "Zr on Sc's site"}, "method": {"name": "r²SCAN supercell at one k-point, searched from several starting structures in PBEsol, corrected for its size, and set against HSE06's band edges", "program": "VASP 6.6.1, with our DFT code for the band edges and the permittivity, and pydefect 0.10.1 for the correction"}, "notes": ["Charges from +1 to −1 were calculated, in a supercell of 60 atoms whose images lie 10.2 Å apart. There, at one mean-value k-point, away from Γ, VASP relaxed eleven defect structures with PBEsol, and then, with r²SCAN, the best at each charge that the defect held. A relaxation stops, often at its first step in the second functional, once it is predicted to gain under 4 meV more in the first or 8 meV in the second, and that gain is counted. One that runs out of steps may have up to 50 meV left. The size correction (after Kumagai and Oba) uses a static permittivity of 7.5 to 11.6 by axis.", "The remaining notes are on the crystal's structure and ground state.", "The gap of a halide in r²SCAN is typically 25 to 35% too narrow, by our tests."], "caution": "Some of these results are doubtful; see the notes after them.", "structure": {"cell": {"a": 6.525, "b": 10.59, "c": 4.043}, "sites": [["K", "2a", 0, 0, 0], ["Sc", "4j", 0, 0.3068, 0.5], ["F", "2c", 0.5, 0, 0.5], ["F", "4i", 0, 0.2968, 0], ["F", "8q", 0.1893, 0.1444, 0.5]], "relaxed_in": "r²SCAN", "starting_structure": "a calculated one from the Materials Project"}, "values": {"host_band_gap_eV": 8.34, "stable_charges": [1, 0], "transition_levels": [{"charges": "+1/0", "above_valence_band_eV": 7.17, "below_conduction_band_eV": 1.17}], "formation_energy_with_fermi_level_at_valence_band_top_eV": {"+1": -6.46, "0": 0.72}, "formation_energy_with_fermi_level_in_mid_gap_eV": -2.29, "growth_for_these_energies": {"favours_the_defect": "most", "chemical_potentials_from_elements_at_0_K_eV": {"Zr": 0.0, "Sc": -1.78}, "in_equilibrium_with": ["elemental Zr", "solid ScF₃ from the Materials Project", "solid KZrF₅ from the Materials Project"]}, "unpaired_electrons": {"+1": 0, "0": 1}, "capture_of_a_carrier": {"charge_before": 0, "captures": "hole", "zero_phonon_line_eV": 7.17, "relaxation_energy_eV": 1.05, "mean_phonon_energy_meV": 72, "huang_rhys_factor": 14.7, "classical_barrier_to_nonradiative_capture_eV": 8.89, "emission_peak_if_radiative_eV": 6.12, "emission_width_at_300_K_eV": 0.69}}, "ground_state": {"method": "r²SCAN", "program": "our DFT code", "energy_above_hull_meV_per_atom": 0, "magnetic_order": "none"}, "notes_on_the_results": {"notes": ["Aligned by the mean electrostatic potential, HSE06's valence-band top lies 1.03 eV below r²SCAN's, and its conduction-band bottom 0.73 eV above r²SCAN's, whose gap is 6.58 eV with the supercell's settings. Unless it is said below, a deep level stays put while those edges move, so its depth changes by that edge's shift.", "At a charge of +1, it has 7 F at 2.02 to 2.10 Å, where Sc had 7 F at 2.02 to 2.12 Å. At a charge of 0, with one unpaired electron and 65% of the atoms' spin on one Zr, it has 7 F at 2.09 to 2.15 Å, where Sc had 7 F at 2.02 to 2.12 Å.", "At a charge of 0 the defect can capture a hole from the valence-band top, which frees 7.17 eV. The atoms then move, by 1.2 amu^½ Å in mass-weighted distance, and give 1.05 eV to phonons, so the emission peaks at 6.12 eV. Of that relaxation, 0.65 eV is the correction for the cell's size, mostly for the ions' polarisation beyond it. The motion and its forces are only those within the cell. By the forces that set off that motion, the phonons' mean energy is 72 meV, and so the Huang–Rhys factor is 15. That makes the band 0.65 eV wide at half its height in the cold, and 0.69 eV at 300 K. The two states' parabolas cross 8.9 eV up, which is the classical barrier to capture without light. Any error in HSE06's gap passes into these energies. Stiff modes rule the phonons' mean energy, so the Huang–Rhys factor is a lower bound. This isn't the light of a transition within Zr's own d or f shells, which wasn't calculated. The hole is taken from its band's edge, though by this method it first traps itself in this crystal, by 1.97 eV, which would lower the zero-phonon line by as much. In our tests in GaN, this method's emission peaks were 0.15 to 0.9 eV too low.", "Where Zr has a partly filled d or f shell, its levels are less sure, since r²SCAN misplaces such a shell. At a charge of −1 the extra electrons spread widely from each of the search's usual starting structures that settled in PBEsol, whose conduction band lies too low. So four distorted starting structures were relaxed again at a k-point where that band lies 0.15 eV higher. None gave a settled structure with those electrons localised in the gap. A DX centre isn't ruled out.", "F₂ is taken as no richer than at 1000 K and 1 bar, and all else is at 0 K. With the Fermi level less than 6.46 eV above the valence-band top its energy is below zero, so it would form until it had pushed the Fermi level back.", "Only the nearest neighbours are listed, so longer bonds may be left out. HSE06 often makes so wide a gap too narrow, by a few tenths of an eV or, in the widest, by over 2 eV, so levels may lie further from one edge or both than is given, and one just inside the true gap may be missed. The edges' error also passes into the formation energies of charged states, and of those with a shallow or localised carrier."], "on_the_method": {"known_error": "Twenty donors' levels were 0.15 eV from measured ones on average, but the seven deeper than 0.1 eV were 0.4 off and the worst 1.4; formation energies were 0.5 eV off for Schottky and Frenkel pairs, nearly all in halides, and a like calculation of neutral oxygen vacancies was 0.8 eV off."}}, "run_times": {"this_property": ["Our DFT code, r²SCAN single point (10 atoms, 72 k-points): 8 s on 4 vCPUs (Intel Xeon).", "Our DFT code, HSE06 single point with band energies (10 atoms, 45 k-points, bands at 3 k-points): 15 s on 16 vCPUs (Intel Xeon).", "Our DFT code, r²SCAN single point with band energies (10 atoms, 175 k-points, bands at 4 k-points): 14 s on 4 vCPUs (Intel Xeon).", "Our DFT code, r²SCAN DFPT Γ-point phonons, permittivity and Born charges with their ground state (10 atoms, 72 k-points, further k-points of its own for the field's response): 17 s on 16 vCPUs (AMD EPYC).", "pydefect, finite-size charge corrections, 13 runs: 1 to 3 s each on 4 vCPUs (AMD EPYC), summing to 25 s.", "Its runs, timed or not, include those on the perfect crystal, and any on an element, but not those behind its hull of competing phases."]}}